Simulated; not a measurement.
{"formula": "KCaInCl4", "space_group": "I4mm", "property": "spin–orbit splittings at the band edges", "method": {"name": "r²SCAN with spin–orbit coupling", "program": "dft", "known_error": "In our tests on 11 semiconductors with no atom heavier than tellurium, r²SCAN's split-off energies were typically 5% under the measured ones (in Carrier and Wei, arXiv:cond-mat/0403409), while its gaps are usually too narrow, and its spin splittings have had only one test against measurement (Sakano et al., arXiv:1205.3005)."}, "notes": ["The bands, and so the gap, were made self-consistent with spin–orbit coupling, with no atom moved.", "Coordinates of k are in the reciprocal axes of the conventional cell.", "The remaining notes are on the crystal's structure and ground state.", "The gap of a halide in r²SCAN+rVV10 is typically 25 to 35% too narrow, by our tests."], "structure": {"cell": {"a": 5.256, "c": 15.754}, "sites": [["K", "2a", 0, 0, 0], ["Ca", "2a", 0, 0, 0.3617], ["In", "2a", 0, 0, 0.7127], ["Cl", "2a", 0, 0, 0.1925], ["Cl", "2a", 0, 0, 0.5393], ["Cl", "4b", 0, 0.5, 0.3767]], "relaxed_in": "r²SCAN+rVV10", "starting_structure": "a calculated one from the Alexandria database"}, "values": {"r²SCAN_gap_without_the_coupling_eV": 3.84, "r²SCAN_gap_with_the_coupling_eV": 3.8, "valence_top_at": "near k = (0.53, 0, 0.08)", "conduction_bottom_at": "near k = (0.5, 0, 0)", "valence_spin_splitting_meV": 9, "conduction_spin_splitting_meV": 11, "conduction_spin_splitting_coefficient_α_eV_Å": 0.12}, "ground_state": {"method": "r²SCAN+rVV10", "program": "dft", "energy_above_hull_meV_per_atom": 81, "magnetic_order": "none"}, "notes_on_the_results": {"notes": ["Without the coupling, neither edge is a threefold level that lies clear of the other bands, so no split-off energy is given.", "Spins at the valence edge: the band's two branches lie 9.3 meV apart. The edge lies 0.169 Å⁻¹ from the zone-boundary point k = (0.5, 0, 0.5), where time reversal makes them meet, and 13 meV higher than the band there. That is more than the splitting, so the edge has been moved by something else, and no linear coefficient describes it.", "Spins at the conduction edge: the band's two branches lie 11 meV apart. The edge lies 0.199 Å⁻¹ from the zone-boundary point k = (0.5, 0, 0.5), where time reversal makes them meet, and 4.1 meV lower than the band there. Near that point they part by 2αk, with a linear coefficient α of 0.12 eV Å roughly along [1 0 0] and next to nothing across it. The edge was found in a direction in which α is under 0.05 eV Å. The spins keep mostly to one axis, along [0 1 0]. Their component along it makes up 98% of their squared length, with each direction of k weighted by its splitting squared. The points that are equivalent to it, or nearly, have other axes, and over them all the share is 49%. Rashba's pattern makes up 43% of the spins' squared length, with the same weights."]}, "run_times": {"this_property": ["r²SCAN single point, 2 runs (7 atoms): 6 s (36 k-points) and 12 s (200 k-points) on 4 vCPUs (Intel Xeon).", "r²SCAN single point with band energies, 3 runs (7 atoms, 36 k-points): from 13 s (bands at 23 k-points) to 21 s (bands at 56 k-points) on 4 vCPUs (Intel Xeon), summing to 47 s.", "r²SCAN+SOC single point with band energies (7 atoms, 36 k-points, with a search for the band edges over many further k-points): 30 s on 16 vCPUs (Intel Xeon).", "Together these used 12 vCPU-minutes."]}}